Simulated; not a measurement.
{"formula": "TlMnScF6", "space_group": "P312", "property": "band gap", "method": {"name": "HSE06, without phonons or spin–orbit coupling, but for the values that name the coupling", "program": "dft", "known_error": "In our tests on 44 magnetic insulators of 3d metals, HSE06 missed the measured gap, mostly an edge of absorption, by 0.7 eV on average, and was usually too wide."}, "notes": ["The least direct gap is taken within one spin.", "HSE06's band edges were sought on its k-mesh, at points where the ground state's bands lie at or near their edges, and where its own levels pointed to a narrower gap. So a place that symmetry doesn't fix is usually taken from those bands, and is only rough.", "Excitations within a partly filled d shell can absorb light far below this gap.", "That is with the moments along c, and is only an estimate, since a magnet's band edges may be other states in the two methods.", "Coordinates of k are in the reciprocal axes of the conventional cell.", "The remaining notes are on the crystal's structure and ground state.", "r²SCAN+U can choose the wrong magnetic order, or give one to a crystal that really has none."], "caution": "The crystal's structure or ground state is in some doubt; see the notes after the results.", "values": {"band_gap_eV": 5.41, "gap_type": "indirect", "valence_top_at": "near k = (0.66, −0.33, 0.27)", "conduction_bottom_at": "A", "least_direct_gap_eV": 5.56, "least_direct_gap_at": "A", "band_gap_with_spin_orbit_eV": 5.21, "sizes_of_the_largest_moments_within_atomic_spheres_μB": {"Mn": 4.29}}, "structure": {"cell": {"a": 5.632, "c": 5.809}, "sites": [["Tl", "1a", 0, 0, 0], ["Mn", "1d", "1/3", "2/3", 0.5], ["Sc", "1f", "2/3", "1/3", 0.5], ["F", "6l", 0.3912, 0.0133, 0.6918]], "relaxed_in": "r²SCAN+U (U = 1.7 eV on Mn)", "starting_structure": "a calculated one from the Alexandria database"}, "ground_state": {"method": "r²SCAN+U", "program": "dft", "energy_above_hull_meV_per_atom": 46, "band_gap_eV": 4.34, "band_gap_with_spin_orbit_eV": 4.14, "magnetic_order": "ferromagnetic", "kind_of_order_is_decided_in_this_method": false}, "notes_on_the_results": {"notes": ["Both edges belong to the majority spin.", "The gap with spin–orbit coupling is HSE06's, less the 0.20 eV that the coupling takes from the gap in r²SCAN+U on this structure.", "The remaining notes are on the crystal's structure and ground state.", "The magnetic order is undecided, since the lowest states are too close to rank with confidence.", "The gap depends on the order: in r²SCAN+U and on the same k-points, another state, with opposed spins and no net moment, has a gap that is 0.19 eV wider."]}, "run_times": {"this_property": ["HSE06 single point with band energies (9 atoms, 4×4×4 k-mesh, bands at 1 k-point, spin-polarised): 45 s on 16 vCPUs (Intel Xeon)."]}}